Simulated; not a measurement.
{"formula": "ScZrTi2Bi2", "space_group": "I4mm", "property": "relaxed structure and formation energy", "method": {"name": "r²SCAN", "program": "dft", "known_error": "On compounds other than oxides and halides in our tests, it missed measured formation enthalpies by 0.06 eV per atom and volumes by 1.6% on average. Its competing phases and elements may have used any of our builds. Put on one zero, their energies agreed within 0.13 meV per atom in nine of ten, but about one magnetic run in fifty ended in another state."}, "notes": ["The values with spin–orbit coupling rest on a further run, with no atom moved and the spins started along c. All the others leave it out. In our tests on four compounds of Pb, formation energies lay 0.12 eV per atom below measured enthalpies on average without the coupling, and 0.03 below with it.", "The hull is built from a list of measured and predicted phases of these elements, in the same method. Most of those were relaxed by a learned potential and then loosely by DFT, which in a few left the potential's cell as it was.", "In our tests the cohesive energies of 22 transition metals missed by 0.4 eV per atom on average, and a compound carries its elements' errors in proportion.", "Without spin–orbit coupling, which lowers free atoms of Tl, Pb, Bi and Po, the cohesive energy is too high.", "The states at the Fermi level are averaged over about 0.1 eV.", "A label such as Bi1 counts that element's sites, in the structure's order.", "Our list of phases has no other structure of this formula, so none was compared.", "r²SCAN can give a metal moments that are too large, or that the real one lacks, and can choose the wrong order."], "caution": "Some of these results are doubtful; see the notes after them.", "values": {"formation_energy_eV_per_atom": -0.441, "energy_above_hull_meV_per_atom": 55, "cohesive_energy_eV_per_atom": 4.38, "band_gap_eV": 0.0, "states_at_fermi_level_per_eV_per_atom": 0.52, "unenhanced_sommerfeld_coefficient_mJ_per_K2_per_mol_of_atoms": 1.22, "density_g_per_cm3": 8.13, "volume_Å3_per_atom": 22.13, "magnetic_order": "antiferromagnetic", "kind_of_order_is_decided_in_this_method": true, "net_moment_μB_per_formula_unit": 0.0, "formation_energy_with_spin_orbit_eV_per_atom": -0.407, "band_gap_with_spin_orbit_eV": 0.0, "states_at_fermi_level_with_spin_orbit_per_eV_per_atom": 0.52, "dimensions_of_bonding": 3, "is_polar": true, "nearest_neighbours_Å": {"Ti–Ti": 2.91, "Ti–Bi": 2.94, "Zr–Bi": 2.97, "Sc–Bi": 2.98}, "neighbours": {"Sc": "5 Bi (4 at 2.98 and 1 at 2.99 Å) and 4 Ti at 3.42 Å", "Zr": "5 Bi (4 at 2.97 and 1 at 3.03 Å) and 4 Ti at 3.37 Å", "Ti": "4 Ti at 2.91 Å, 4 Bi (2 at 2.94 and 2 at 2.96 Å), 2 Zr at 3.37 Å and 2 Sc at 3.42 Å [cuboctahedron]", "Bi1": "4 Ti at 2.96 Å, 4 Sc at 2.98 Å and 1 Zr at 3.03 Å", "Bi2": "4 Ti at 2.94 Å, 4 Zr at 2.97 Å and 1 Sc at 2.99 Å"}, "shortest_distances_of_other_pairs_Å": {"Sc–Zr": 3.79}, "lowest_mixture_of_other_formulas": [{"formula": "ZrTi2Bi", "space_group": "Cmcm", "share_of_atoms": 0.667, "formation_energy_eV_per_atom": -0.318, "structure_is_from": "Alexandria"}, {"formula": "ScBi", "space_group": "P6_3/mmc", "share_of_atoms": 0.333, "formation_energy_eV_per_atom": -0.85, "structure_is_from": "our own calculations"}], "energy_above_that_mixture_meV_per_atom": 55}, "structure": {"cell": {"a": 4.122, "c": 15.632}, "sites": [["Sc", "2a", 0, 0, 0], ["Zr", "2a", 0, 0, 0.3449], ["Ti", "4b", 0, 0.5, 0.1744], ["Bi", "2a", 0, 0, 0.5386], ["Bi", "2a", 0, 0, 0.8089]], "relaxed_in": "r²SCAN", "before_relaxation": {"source": "a calculated one from the Open Quantum Materials Database", "space_group": "I4mm", "cell": {"a": 4.06, "c": 15.959}, "sites": [["Sc", "2a", 0, 0, 0], ["Zr", "2a", 0, 0, 0.3571], ["Ti", "4b", 0, 0.5, 0.1791], ["Bi", "2a", 0, 0, 0.5472], ["Bi", "2a", 0, 0, 0.8105]]}}, "notes_on_the_results": {"notes": ["DFT reaches this structure both by itself and after a learned potential has taken the relaxation's first steps. No distortion of lower symmetry was looked for, except any that an order of spins or orbitals brings, so the crystal may be unstable against one.", "The formation energy is relative to hcp Sc (ferromagnetic in r²SCAN, unlike the real metal; the moments lower that metal by about 40 meV per Sc atom), ω-Zr (lower in r²SCAN than its usual form), ω-Ti (lower in r²SCAN than its usual form) and rhombohedral Bi.", "In its magnetic order, a distortion shifts atoms by up to 0.03 Å, which is averaged out in the structure that is given."]}, "run_times": {"relaxation_and_ground_state": ["The learned potential PET-MAD, first guess at the structure, which DFT may not use (6 atoms): 13 s on 4 vCPUs (AMD EPYC).", "r²SCAN single point, 11 runs: from 10 s (6 atoms, 64 k-points, spin-polarised) to 43 s (6 atoms, 1,152 k-points, spin-polarised) on 4 vCPUs (AMD EPYC), summing to 4.8 min.", "r²SCAN single point, 10 runs (spin-polarised): from 16 s (12 atoms, 200 k-points, light settings) to 2.4 min (24 atoms, 288 k-points) on 16 vCPUs, summing to 11 min.", "r²SCAN relaxation, 4 runs (spin-polarised): from 19 s (6 atoms, 400 k-points, 6 steps) to 3.0 min (24 atoms, 100 k-points, 6 steps) on 16 vCPUs (AMD EPYC), summing to 5.5 min.", "r²SCAN relaxation (6 atoms, 147 k-points, spin-polarised, 5 steps): 30 s on 4 vCPUs (AMD EPYC).", "r²SCAN single point with band energies (24 atoms, 288 k-points, bands at 101 k-points, spin-polarised): 3.3 min on 16 vCPUs (AMD EPYC).", "r²SCAN single point with density of states (24 atoms, 45 k-points, 360-point k-mesh for the density of states, spin-polarised): 71 s on 16 vCPUs (AMD EPYC).", "r²SCAN+SOC single point with density of states (24 atoms, 45 k-points, 360-point k-mesh for the density of states): 3.3 min on 16 vCPUs (AMD EPYC).", "Together these used 6.9 vCPU-hours."]}}